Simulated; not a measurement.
{"formula": "ScTaIr2Sb2", "space_group": "Pmn2_1", "property": "Seebeck coefficient against doping and temperature", "of": {"carriers": "electrons"}, "method": {"name": "Boltzmann equation at a constant relaxation time, on HSE06's bands with spin–orbit coupling, as our own script fitted them to its levels and r²SCAN's", "program": "The DFT code and BoltzTraP2 26.3.1", "known_error": "In our tests on 16 doped crystals with gaps under 1 eV in r²SCAN, it missed 66 measured coefficients by 20 μV/K in the median, and nine in ten by under 70. Our checks add no k-points between the lines that a note describes, so a value can occasionally be off by several times what they show, above all where many bands cross near an edge, as in a supercell."}, "notes": ["In an intermetallic compound of a transition metal, HSE06 can make the gap far too wide.", "Each mass is that of one parabolic band with as many electrons and the same conductivity or Seebeck coefficient.", "The values without an axis are for grains of all orientations side by side.", "While one sign of carrier conducts, the coefficient depends on how the relaxation time changes with energy, and not on its length. The second set of values has scattering in proportion to the density of states, which in doped crystals missed measurements by more, nearly always falling short, and sometimes had the wrong sign.", "Doping only moves the Fermi level in the static crystal's bands, which is crude at 10²¹ per cm³. Phonon drag and polarons are left out, and whether the crystal can be so doped or so heated isn't calculated.", "The remaining notes are on the crystal's structure and ground state.", "With spin–orbit coupling a gap in r²SCAN is usually too narrow, so it needn't be nearer the real one than the gap without."], "caution": "The crystal's structure or ground state is in some doubt; see the notes after the results.", "values": {"net_doping_per_cm3": [1e+18, 1e+19, 1e+20, 1e+21], "seebeck_coefficient_microvolt_per_K": {"300 K": [-430, -238, -89, -29], "600 K": [-534, -339, -166, -59], "900 K": [-595, -408, -224, -89]}, "seebeck_coefficient_with_scattering_by_density_of_states_microvolt_per_K": {"300 K": [-381, -189, -46, 1], "600 K": [-466, -270, -94, -1], "900 K": [-516, -325, -140, -10]}, "seebeck_coefficient_by_axis_microvolt_per_K": {"a": {"300 K": [-430, -237, -89, -33], "600 K": [-535, -340, -167, -65], "900 K": [-588, -411, -228, -95]}, "b": {"300 K": [-427, -235, -83, -23], "600 K": [-524, -328, -152, -59], "900 K": [-590, -395, -211, -101]}, "c": {"300 K": [-432, -239, -91, -28], "600 K": [-538, -343, -170, -55], "900 K": [-602, -411, -226, -82]}}, "conductivity_over_relaxation_time_1e18_per_ohm_m_s": {"300 K": [0.046, 0.45, 4.1, 28], "600 K": [0.041, 0.41, 3.8, 26], "900 K": [0.036, 0.36, 3.4, 23]}, "conductivity_over_relaxation_time_by_axis_1e18_per_ohm_m_s": {"a": {"300 K": [0.044, 0.44, 3.9, 29], "600 K": [0.04, 0.39, 3.7, 27], "900 K": [0.035, 0.35, 3.3, 24]}, "b": {"300 K": [0.029, 0.28, 2.5, 12], "600 K": [0.025, 0.24, 2.2, 12], "900 K": [0.021, 0.2, 1.8, 11]}, "c": {"300 K": [0.064, 0.63, 5.8, 43], "600 K": [0.059, 0.58, 5.5, 40], "900 K": [0.053, 0.52, 4.9, 34]}}, "undoped_seebeck_coefficient_microvolt_per_K": {"600 K": 2, "900 K": -17}, "undoped_seebeck_coefficient_with_scattering_by_density_of_states_microvolt_per_K": {"600 K": -271, "900 K": -159}, "undoped_seebeck_coefficient_by_axis_microvolt_per_K": {"a": {"600 K": 422, "900 K": 278}, "b": {"600 K": -950, "900 K": -653}, "c": {"600 K": -276, "900 K": -218}}, "undoped_conductivity_over_relaxation_time_1e18_per_ohm_m_s": {"600 K": 8.1e-05, "900 K": 0.0054}, "undoped_conductivity_over_relaxation_time_by_axis_1e18_per_ohm_m_s": {"a": {"600 K": 0.00012, "900 K": 0.0081}, "b": {"600 K": 2.7e-05, "900 K": 0.0017}, "c": {"600 K": 9.4e-05, "900 K": 0.0063}}, "undoped_carriers_of_each_sign_per_cm3": {"600 K": 1000000000000000.0, "900 K": 7.7e+16}, "fermi_level_above_the_conduction_band_bottom_eV": {"300 K": [-0.06, 0.0, 0.11, 0.38], "600 K": [-0.19, -0.07, 0.08, 0.36], "900 K": [-0.34, -0.16, 0.04, 0.33]}, "conductivity_mass_in_electron_masses": {"300 K": [0.62, 0.62, 0.69, 1.0], "600 K": [0.69, 0.69, 0.74, 1.1], "900 K": [0.79, 0.79, 0.84, 1.2]}, "seebeck_mass_in_electron_masses": {"300 K": [0.61, 0.61, 0.67, 0.96], "600 K": [0.69, 0.69, 0.76, 1.0], "900 K": [0.79, 0.8, 0.85, 1.1]}, "highest_power_factor_over_relaxation_time_1e10_W_per_m_K2_s": {"300 K": 3.9, "600 K": 12, "900 K": 21}, "doping_at_that_power_factor_per_cm3": {"300 K": 4e+20, "600 K": 4e+20, "900 K": 4e+20}, "seebeck_coefficient_at_that_power_factor_microvolt_per_K": {"300 K": -54, "600 K": -101, "900 K": -134}, "with_a_coefficient_of_at_least_100_microvolt_per_K": {"highest_power_factor_over_relaxation_time_1e10_W_per_m_K2_s": {"300 K": 3.3}, "doping_at_that_power_factor_per_cm3": {"300 K": 5e+19}, "seebeck_coefficient_at_that_power_factor_microvolt_per_K": {"300 K": -119}}, "gap_of_these_bands_eV": 1.12}, "structure": {"cell": {"a": 4.419, "b": 8.841, "c": 6.244}, "sites": [["Sc", "2a", 0, 0.1243, 0], ["Ta", "2a", 0, 0.623, 0.013], ["Ir", "2a", 0, 0.3865, 0.2726], ["Ir", "2a", 0, 0.8612, 0.2415], ["Sb", "2a", 0, 0.12, 0.4972], ["Sb", "2a", 0, 0.6315, 0.5181]], "relaxed_in": "r²SCAN", "starting_structure": "a calculated one from the Open Quantum Materials Database"}, "ground_state": {"method": "r²SCAN", "program": "dft", "energy_above_hull_meV_per_atom": 0, "magnetic_order": "none"}, "notes_on_the_results": {"notes": ["The bands are r²SCAN's, corrected by a fit to HSE06's own levels at 39 k-points. Near the edges the fit misses a point that is left out of it by about 3 meV, on average.", "The bands have a gap of 1.12 eV, against a gap of 0.73 eV in r²SCAN with spin–orbit coupling.", "Within 0.3 eV of their bottom, the conduction bands have minima at a point near k = (0.43, 0, 0) (2 valleys, in one spin–orbit branch) and at a point near k = (0.46, 0, 0) (2 valleys, in one spin–orbit branch, 0.19 eV higher). Here k is in the reciprocal axes of the conventional cell. Valleys with a barrier of under 15 meV between them count as one. Where the coupling parts the spins, a valley that is named for a point may lie beside it. Where two bands cross, the interpolation can make the crossing look like a valley.", "The sums count the calculated bands' states within 1.2 eV of the band edges, with BoltzTraP2's limit on the Fermi function's argument (fd._FD_XMAX) set to 60. For the second set, our script finds the mean squared velocity at each energy in bins of 0.005 meV, on up to eight randomly shifted k-meshes.", "BoltzTraP2 interpolated the bands from 521 k-points that symmetry leaves distinct, and misses further points near the edges by about 2 meV. The crystal's lattice planes lie up to 8.8 Å apart, so each k-point near a band edge was put on a line of 12 across the zone, at right angles to those planes. As a check, the sums were repeated with lines of half as many, and with a Fourier series that is smoother from one line to the next, each time with other random shifts. That changes the given tables of Seebeck coefficients and conductivities by 4% or less, with a coefficient's size taken as at least 86 μV/K and at most 500.", "The undoped values hang on the gap, and the coefficient above all on the assumption that electrons and holes have the same relaxation time. At 600 K the two sets disagree even in its sign, so the bands alone don't settle it. At 600 and 900 K they hold only for a perfect crystal, since a real one's defects can outnumber so few carriers. At 300 K so few carriers cross the gap that they aren't given.", "The highest power factor is sought among the dopings of 10¹⁷ to 10²¹ per cm³ that give the coefficient the carriers' own sign, and leave the Fermi level within 0.5 eV of the gap. At 300 K its coefficient is under 100 μV/K in size, so the carriers' own conduction of heat would leave a poor thermoelectric.", "The remaining notes are on the crystal's structure and ground state.", "Without spin–orbit coupling, a narrow gap in r²SCAN of a compound of Sb, Te, Hg or Tl can be too wide as well as too narrow."]}, "run_times": {"this_property": ["r²SCAN+SOC single point with band energies, 8 runs (12 atoms, 80 k-points): from 21 s (bands at 9 k-points) to 2.0 min (bands at 59 k-points) on 16 vCPUs, summing to 7.1 min.", "Gaussian-process model of a hybrid's correction to the bands, 3 runs: 2 to 3 s each on 4 vCPUs (AMD EPYC), summing to 7 s.", "HSE06+SOC single point with band energies, 3 runs (12 atoms, 16 k-points, light settings): from 4.5 min to 5.1 min (both of those: bands at 9 k-points) on 16 vCPUs (Intel Xeon), summing to 14 min.", "r²SCAN+SOC single point with band energies, 4 runs (12 atoms, 80 k-points): from 2.0 min to 3.8 min (both of those: bands at 70 k-points) on 16 vCPUs (Intel Xeon), summing to 12 min.", "BoltzTraP2, band interpolation and Boltzmann transport, 3 runs (12 atoms, 22 bands): from 42 s (521 irreducible k-points) to 57 s (392 irreducible k-points) on 4 vCPUs (AMD EPYC), summing to 2.5 min.", "BoltzTraP2, band interpolation and search for valleys (12 atoms, 22 bands, 245 irreducible k-points): 11 s on 4 vCPUs (AMD EPYC).", "Together these used 8.9 vCPU-hours."]}}